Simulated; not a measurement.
{"formula": "C12H11ClN2O8", "space_group": "C2/c", "property": "spin–orbit splittings at the band edges", "method": {"name": "r²SCAN with spin–orbit coupling", "program": "dft", "known_error": "In our tests on 11 semiconductors with no atom heavier than tellurium, r²SCAN's split-off energies were typically 5% under the measured ones (in Carrier and Wei, arXiv:cond-mat/0403409), while its gaps are usually too narrow, and its spin splittings have had only one test against measurement (Sakano et al., arXiv:1205.3005)."}, "notes": ["The bands, and so the gap, were made self-consistent with spin–orbit coupling, with no atom moved.", "The crystal has an inversion, which with time reversal keeps every level twofold, so no band's spins are split.", "Coordinates of k are in the reciprocal axes of the conventional cell.", "The remaining notes are on the crystal's structure and ground state.", "In a crystal of molecules, the gap in r²SCAN+rVV10 was typically 35 to 45% narrower than by G₀W₀ in our tests."], "values": {"r²SCAN_gap_without_the_coupling_eV": 3.49, "r²SCAN_gap_with_the_coupling_eV": 3.49, "valence_top_at": "Γ", "conduction_bottom_at": "zone-boundary point k = (0.5, 0.5, −0.5)", "valence_spin_splitting_meV": 0, "valence_spin_splitting_coefficient_α_eV_Å": 0, "conduction_spin_splitting_meV": 0, "conduction_spin_splitting_coefficient_α_eV_Å": 0}, "structure": {"cell": {"a": 11.444, "b": 9.47, "c": 13.578, "beta": 114.47}, "sites": [["C", "8f", 0.0998, 0.1965, 0.588], ["C", "8f", 0.1106, 0.2268, 0.6909], ["C", "8f", 0.1204, 0.3039, 0.5275], ["C", "8f", 0.151, 0.4393, 0.5706], ["C", "8f", 0.1573, 0.4647, 0.6729], ["C", "8f", 0.1779, 0.4466, 0.0066], ["H", "4c", 0.25, 0.25, 0], ["H", "8f", 0.0768, 0.0903, 0.5568], ["H", "8f", 0.0995, 0.1493, 0.7448], ["H", "8f", 0.1136, 0.2843, 0.4467], ["H", "8f", 0.1476, 0.3831, 0.808], ["H", "8f", 0.1747, 0.4323, 0.2105], ["O", "8f", 0.0504, 0.0493, 0.3456], ["O", "8f", 0.1017, 0.2266, 0.2469], ["O", "8f", 0.1544, 0.4721, 0.9106], ["O", "8f", 0.2235, 0.331, 0.0566], ["N", "8f", 0.1378, 0.3588, 0.7293], ["Cl", "4e", 0, 0.1389, 0.25]], "relaxed_in": "r²SCAN+rVV10", "starting_structure": "a measured one from the Crystallography Open Database"}, "ground_state": {"method": "r²SCAN+rVV10", "program": "dft", "energy_above_hull_meV_per_atom": 428, "magnetic_order": "none"}, "notes_on_the_results": {"notes": ["Without the coupling, neither edge is a threefold level that lies clear of the other bands, so no split-off energy is given.", "The remaining notes are on the crystal's structure and ground state.", "Its volume ends 7% smaller than in the measured structure from which it began. The calculation leaves out thermal and zero-point expansion."]}, "run_times": {"this_property": ["r²SCAN single point, 2 runs (68 atoms): 5 s (18 k-points) and 53 s (75 k-points) on 16 vCPUs.", "r²SCAN single point with band energies, 3 runs (68 atoms, 18 k-points): from 14 s (bands at 39 k-points) to 49 s (bands at 34 k-points) on 16 vCPUs, summing to 93 s.", "r²SCAN+SOC single point with band energies (68 atoms, 18 k-points, with a search for the band edges over many further k-points): 38 s on 16 vCPUs (Intel Xeon).", "Together these used 50 vCPU-minutes."]}}